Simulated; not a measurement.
{"material": "amorphous SiO₂/largely crystalline HfO₂ with an oxide layer of 50% Po and 50% Zr", "family": "dipole layers between amorphous silica and largely crystalline hafnia", "design": {"dopant": "Zr", "codopant": "Po", "share": 50}, "added_cations_1e14_per_cm2": {"Po": 3.63, "Zr": 3.63}, "method": "Learned potentials made this structure. NEP89 quenched the two films, and PET-MAD relaxed them, and then, with every mass set to 25 u, melted the middle of the stack at 5000 K, held it at 3200 K for 4.5 ps, cooled it to 1400 K in 9 ps and then to 100 K, and relaxed it. r²SCAN at 500 eV (PAW, Γ point, dipole correction) then relaxed it for up to 12 steps, towards 0.12 eV/Å. Atoms tagged 0 stayed where the potentials put them, and those tagged 2 moved as one body. The undoped stacks' and crystalline oxides' values were calculated beforehand in the DFT code, with the same PAW files. A threshold shift is the vacuum step of a blank, which is the same stack with a layer of HfO₂, less this stack's.", "check_against_measurements": "This method missed its check: for six elements, differences between mean shifts were 0.32 V off, where 0.25 was allowed and predicting no change gives 0.44. That supports a large change's direction, and not its size. The other quantities are unchecked. No measured shift was compared for Po. No measured shift was compared for Zr.", "limits": "There is no silicon channel, gate metal or fixed charge, and the layer was put at the interface by hand. The potentials have no explicit long-range electrostatics. PET-MAD's energies favour large dipoles more than r²SCAN's do, so it probably exaggerates differences between layers. The slab's free faces can set its gap. The melt's height is fixed by an assumed volume for each oxide, which the added thickness mostly repeats.", "note": "This is one small glass. Its step scatters from glass to glass by 0.6 to 1.2 V, depending on the layer, so only the mean of many is a prediction. A state's shares are as the DFT code divides it among the atoms, and another division would give other shares.", "zero_of_the_shifts": "The blank only adds HfO₂ to HfO₂, which should shift nothing, yet its vacuum step lies 0.26 ± 0.05 V from that of the stack with no layer, for an unknown cause. So the zero of these shifts is unsure by about that much, and those from the blank were mostly more negative than the measured ones.", "threshold_shift_of_all_cells_V": {"mean": -0.656, "standard_error": 0.065, "cells": 125, "mean_from_the_stack_with_no_layer": -0.385}, "r2SCAN": {"vacuum_step_hafnia_less_silica_eV": -1.877, "slab_gap_eV": 3.845, "highest_filled_state_shares": {"Si": 0.03, "O": 0.96, "Hf": 0.01, "Zr": 0.01, "Po": 0.01}, "lowest_empty_state_shares": {"Si": 0.01, "O": 0.47, "Hf": 0.12, "Zr": 0.04, "Po": 0.37}, "threshold_shift_V": 0.397, "largest_force_left_eV_per_angstrom": 0.102, "dopants": {"Po": {"effective_coordination_number": 3.53, "oxygen_bond_angstrom": 2.066, "share_of_its_oxygens_on_Si": 0.46, "share_of_its_oxygens_on_Hf": 0.38}, "Zr": {"effective_coordination_number": 5.61, "oxygen_bond_angstrom": 2.095, "share_of_its_oxygens_on_Si": 0.36, "share_of_its_oxygens_on_Hf": 0.64}}, "Si_O_Si_bridges": 39, "oxygens_on_one_Si": 18, "O_O_bonds": 0}, "structure_from_the_learned_potentials": {"cell_angstrom": [10.5, 10.5, 29.0], "elements": "Si O Si O O O O O O Si O O Si O O O Si O O O Si O O O Si O O O O O Si O Si Si Si Si Si Si O O O O O Si Si O O O Si O O Si O Si Si O O Si O Si O O O O Si O O O O O Si O O Hf O O O O O O O O Hf Hf O Hf O O Hf O O O O O O O O O Hf Hf Hf Hf Hf Hf Hf O Hf O O O O O Hf Hf Hf Hf O O O Hf O O O Hf O O O Hf O O O O O Hf Hf O O O O Hf O Hf O O O O O Zr O Po O Zr O O O Zr O O Po O O Zr O Po O Po O O", "tags": "001010011000010001111111000001010000111000110110110101100110010001101110211221221112112121212112221212111221111211212211222211222212122112121221111111111111111111111111", "positions_angstrom": [[4.132, 8.754, 5.802], [2.688, 8.373, 5.1], [3.681, 10.37, 12.119], [7.721, 10.191, 6.163], [3.682, 8.78, 12.235], [3.812, 10.216, 6.41], [1.936, 1.716, 5.92], [1.704, 1.969, 10.603], [3.164, 6.278, 12.243], [5.612, 3.394, 6.514], [0.353, 2.418, 8.01], [10.269, 0.332, 6.516], [8.254, 7.881, 8.337], [9.247, 2.907, 10.173], [8.756, 3.938, 7.772], [3.432, 5.638, 8.22], [9.342, 2.672, 8.604], [3.479, 0.163, 10.535], [3.46, 5.625, 15.247], [6.463, 1.45, 10.543], [4.01, 7.434, 11.434], [6.156, 4.008, 10.827], [5.982, 7.706, 14.141], [1.253, 6.346, 9.71], [0.407, 1.832, 6.472], [3.043, 1.366, 8.19], [9.001, 9.326, 8.32], [4.945, 4.82, 6.091], [0.233, 7.231, 5.422], [2.567, 0.425, 13.177], [9.237, 6.753, 5.86], [5.601, 7.206, 11.53], [8.638, 3.799, 6.146], [2.546, 6.866, 8.845], [3.883, 5.871, 6.665], [1.753, 7.31, 5.947], [9.252, 7.036, 13.802], [5.418, 2.341, 14.811], [4.142, 2.664, 10.075], [9.83, 2.774, 5.645], [2.514, 5.866, 5.77], [5.71, 3.415, 8.118], [0.262, 3.834, 12.176], [8.96, 1.292, 14.089], [7.04, 8.724, 5.944], [1.902, 1.604, 16.347], [10.323, 1.206, 13.23], [8.46, 1.379, 8.126], [5.708, 2.836, 9.793], [7.757, 1.03, 13.001], [4.424, 7.41, 6.69], [6.591, 7.928, 12.618], [5.634, 8.903, 5.14], [6.554, 3.946, 12.419], [9.403, 3.984, 11.391], [9.16, 6.843, 7.483], [8.917, 5.226, 5.432], [3.016, 1.542, 9.798], [8.139, 7.449, 9.849], [3.354, 1.25, 6.621], [6.888, 8.104, 7.466], [9.365, 5.448, 10.712], [7.098, 3.296, 5.849], [4.581, 2.198, 6.11], [8.854, 0.055, 7.276], [8.97, 2.734, 14.9], [4.024, 1.551, 15.104], [1.863, 7.658, 7.567], [6.102, 5.21, 13.274], [0.812, 4.484, 16.586], [6.601, 0.522, 11.965], [8.114, 7.74, 5.197], [9.167, 1.64, 23.846], [6.827, 5.251, 18.138], [7.957, 5.135, 20.178], [6.358, 1.637, 23.896], [9.168, 5.142, 23.843], [7.978, 8.678, 20.314], [1.428, 3.388, 22.084], [3.924, 8.638, 23.847], [7.756, 6.971, 18.258], [8.353, 9.966, 17.906], [9.259, 4.346, 15.883], [10.462, 10.386, 23.472], [5.254, 5.278, 19.566], [4.356, 3.341, 19.738], [3.918, 1.644, 23.842], [2.79, 5.026, 20.22], [7.796, 1.639, 22.373], [4.958, 3.751, 15.511], [3.96, 6.887, 21.887], [6.906, 9.401, 11.928], [9.174, 8.64, 23.846], [5.874, 2.734, 13.304], [2.199, 3.411, 13.958], [3.916, 5.142, 23.847], [6.357, 5.138, 23.897], [3.953, 3.395, 21.887], [2.901, 3.318, 15.732], [5.212, 6.888, 23.472], [9.187, 10.234, 19.783], [2.547, 5.14, 22.371], [9.301, 3.602, 19.773], [9.193, 7.094, 19.644], [3.923, 6.813, 19.749], [6.678, 3.389, 22.083], [10.465, 6.889, 23.468], [9.106, 7.989, 15.077], [2.413, 6.828, 18.371], [0.329, 0.236, 18.723], [0.066, 7.348, 12.821], [9.204, 3.387, 21.889], [1.51, 4.924, 18.455], [9.666, 9.256, 16.453], [7.795, 5.139, 22.372], [4.308, 10.478, 19.783], [9.207, 10.387, 21.888], [1.109, 5.139, 23.894], [10.24, 7.779, 17.894], [1.768, 1.565, 18.347], [1.108, 1.638, 23.9], [6.365, 8.64, 23.898], [6.682, 10.388, 22.08], [5.208, 3.389, 23.47], [9.542, 5.569, 14.382], [8.445, 1.682, 20.072], [6.683, 6.89, 22.086], [5.215, 10.387, 23.471], [1.432, 10.389, 22.084], [3.958, 10.385, 21.889], [2.866, 8.627, 20.284], [9.208, 6.89, 21.886], [2.909, 10.344, 18.347], [2.551, 8.64, 22.373], [2.544, 1.639, 22.373], [5.356, 1.649, 20.14], [0.59, 3.056, 19.073], [1.434, 6.89, 22.078], [5.844, 3.278, 18.178], [10.458, 3.387, 23.473], [0.066, 8.65, 20.162], [7.8, 8.639, 22.374], [1.115, 8.637, 23.895], [3.035, 3.439, 18.044], [8.074, 7.216, 12.697], [5.098, 0.477, 12.603], [6.573, 1.579, 15.671], [1.34, 2.22, 12.573], [5.604, 0.211, 18.059], [7.021, 1.63, 17.685], [5.376, 6.553, 17.132], [2.755, 10.133, 15.352], [8.159, 3.786, 12.396], [10.449, 5.434, 19.579], [8.554, 3.894, 17.892], [5.56, 5.846, 15.054], [2.321, 8.313, 14.477], [4.26, 9.198, 16.198], [10.118, 7.262, 10.685], [3.52, 7.617, 9.894], [5.089, 8.47, 19.108], [1.443, 8.756, 18.639], [7.297, 5.128, 16.053], [2.038, 6.41, 13.966], [2.847, 1.672, 20.163], [5.952, 8.624, 17.23], [9.057, 0.215, 15.282], [1.171, 9.477, 16.525]]}, "structure_after_r2SCAN": {"cell_angstrom": [10.5, 10.5, 29.0], "elements": "Si O Si O O O O O O Si O O Si O O O Si O O O Si O O O Si O O O O O Si O Si Si Si Si Si Si O O O O O Si Si O O O Si O O Si O Si Si O O Si O Si O O O O Si O O O O O Si O O Hf O O O O O O O O Hf Hf O Hf O O Hf O O O O O O O O O Hf Hf Hf Hf Hf Hf Hf O Hf O O O O O Hf Hf Hf Hf O O O Hf O O O Hf O O O Hf O O O O O Hf Hf O O O O Hf O Hf O O O O O Zr O Po O Zr O O O Zr O O Po O O Zr O Po O Po O O", "tags": "001010011000010001111111000001010000111000110110110101100110010001101110211221221112112121212112221212111221111211212211222211222212122112121221111111111111111111111111", "positions_angstrom": [[4.132, 8.754, 5.802], [2.688, 8.373, 5.1], [3.782, 10.605, 12.085], [7.721, 10.191, 6.163], [3.694, 9.018, 12.175], [3.812, 10.216, 6.41], [1.936, 1.716, 5.92], [1.68, 2.105, 10.504], [3.297, 6.559, 12.226], [5.612, 3.394, 6.514], [0.353, 2.418, 8.01], [10.269, 0.332, 6.516], [8.254, 7.881, 8.337], [9.24, 2.942, 10.171], [8.756, 3.938, 7.772], [3.432, 5.638, 8.22], [9.342, 2.672, 8.604], [3.562, 0.377, 10.516], [3.478, 6.036, 15.115], [6.434, 1.659, 10.405], [4.045, 7.7, 11.324], [6.159, 4.257, 10.618], [6.07, 8.094, 13.904], [1.347, 6.29, 9.75], [0.407, 1.832, 6.472], [3.043, 1.366, 8.19], [9.001, 9.326, 8.32], [4.945, 4.82, 6.091], [0.233, 7.231, 5.422], [2.689, 0.739, 13.117], [9.237, 6.753, 5.86], [5.649, 7.583, 11.3], [8.638, 3.799, 6.146], [2.546, 6.866, 8.845], [3.883, 5.871, 6.665], [1.753, 7.31, 5.947], [9.338, 7.337, 13.483], [5.49, 2.737, 14.574], [4.096, 2.872, 10.05], [9.83, 2.774, 5.645], [2.514, 5.866, 5.77], [5.71, 3.415, 8.118], [0.233, 4.032, 12.097], [9.026, 1.605, 13.854], [7.04, 8.724, 5.944], [1.888, 2.165, 16.002], [10.432, 1.418, 13.092], [8.46, 1.379, 8.126], [5.666, 3.002, 9.726], [7.838, 1.428, 12.746], [4.424, 7.41, 6.69], [6.68, 8.245, 12.375], [5.634, 8.903, 5.14], [6.539, 4.281, 12.195], [9.398, 4.15, 11.259], [9.16, 6.843, 7.483], [8.917, 5.226, 5.432], [3.027, 1.702, 9.753], [8.126, 7.508, 9.849], [3.354, 1.25, 6.621], [6.888, 8.104, 7.466], [9.446, 5.53, 10.449], [7.098, 3.296, 5.849], [4.581, 2.198, 6.11], [8.854, 0.055, 7.276], [9.122, 3.032, 14.694], [4.115, 1.972, 14.977], [1.863, 7.658, 7.567], [6.061, 5.57, 12.987], [0.855, 5.037, 16.24], [6.674, 0.793, 11.814], [8.114, 7.74, 5.197], [9.305, 2.225, 23.442], [6.957, 5.798, 17.796], [8.084, 5.724, 19.768], [6.496, 2.223, 23.493], [9.306, 5.728, 23.44], [8.091, 9.233, 19.921], [1.566, 3.974, 21.681], [4.061, 9.224, 23.444], [7.903, 7.534, 17.808], [8.513, 10.489, 17.574], [9.345, 4.726, 15.55], [10.6, 10.972, 23.069], [5.384, 5.851, 19.219], [4.472, 3.922, 19.335], [4.056, 2.23, 23.438], [2.91, 5.603, 19.815], [7.934, 2.225, 21.97], [5.059, 4.186, 15.199], [4.097, 7.473, 21.484], [7.068, 9.706, 11.728], [9.312, 9.226, 23.443], [5.838, 3.048, 13.024], [2.388, 3.826, 13.616], [4.053, 5.728, 23.444], [6.495, 5.723, 23.494], [4.091, 3.981, 21.484], [3.007, 3.826, 15.415], [5.35, 7.474, 23.069], [9.302, 10.807, 19.417], [2.685, 5.725, 21.968], [9.441, 4.168, 19.398], [9.3, 7.644, 19.262], [4.055, 7.386, 19.356], [6.816, 3.975, 21.68], [10.603, 7.474, 23.065], [9.247, 8.263, 14.772], [2.551, 7.416, 17.996], [0.515, 0.827, 18.545], [0.122, 7.673, 12.481], [9.342, 3.973, 21.486], [1.611, 5.538, 18.071], [9.691, 9.596, 16.127], [7.933, 5.725, 21.969], [4.412, 11.018, 19.337], [9.345, 10.973, 21.485], [1.247, 5.725, 23.491], [10.424, 8.189, 17.549], [1.866, 2.144, 17.995], [1.246, 2.223, 23.497], [6.502, 9.226, 23.495], [6.82, 10.973, 21.677], [5.346, 3.975, 23.067], [9.673, 5.864, 14.009], [8.536, 2.257, 19.686], [6.821, 7.476, 21.683], [5.353, 10.973, 23.068], [1.57, 10.975, 21.681], [4.096, 10.971, 21.486], [3.0, 9.244, 19.868], [9.346, 7.476, 21.483], [3.045, 10.915, 17.831], [2.689, 9.226, 21.969], [2.682, 2.225, 21.97], [5.495, 2.203, 19.658], [0.711, 3.644, 18.7], [1.572, 7.476, 21.675], [5.944, 3.865, 17.786], [10.596, 3.973, 23.07], [0.16, 9.19, 19.78], [7.938, 9.225, 21.97], [1.253, 9.223, 23.492], [3.127, 4.012, 17.67], [8.103, 7.449, 12.469], [5.222, 0.656, 12.566], [6.702, 2.079, 15.415], [1.414, 2.51, 12.435], [5.713, 0.693, 17.658], [7.078, 2.165, 17.432], [5.493, 7.063, 16.799], [2.823, 10.644, 15.223], [8.137, 4.126, 12.259], [10.573, 5.986, 19.242], [8.642, 4.369, 17.547], [5.614, 6.243, 14.774], [2.256, 8.72, 14.405], [4.378, 9.607, 15.835], [10.191, 7.345, 10.428], [3.478, 7.782, 9.806], [5.231, 9.0, 18.713], [1.53, 9.318, 18.286], [7.396, 5.581, 15.705], [2.067, 6.845, 13.855], [3.0, 2.224, 19.755], [6.062, 9.112, 16.824], [8.928, 0.471, 14.974], [1.124, 10.077, 16.276]]}, "run_times": ["melt and quench of 2 cells with the learned potential PET-MAD, 64 runs (168 atoms): 2,238 to 5,325 s each on 4 vCPUs (AMD EPYC, Intel Xeon).", "r²SCAN relaxation, 127 runs (168 atoms): 553 to 5,381 s each on 16 vCPUs (AMD EPYC, Intel Xeon).", "HSE06 single point, 4 runs (168 atoms): 785 to 1,457 s each on 16 vCPUs (AMD EPYC, Intel Xeon)."]}